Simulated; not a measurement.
{"formula": "Pb5MnSb2O11", "space_group": "Cmcm", "property": "magnetic ordering temperature, exchange couplings and magnons", "method": {"name": "r²SCAN+U (U = 1.7 eV on Mn) fit to collinear orders' energies, with a classical Monte Carlo", "program": "The DFT code and UppASD 6.0.2", "known_error": "On oxides and fluorides with a U it was mostly too low, and came within a quarter of the measured ordering temperature for 7 of 9 in our first test but only 1 of 11 in a second, where it gave 0.1 to 2 times the measured one, and it was far too high for a ferromagnetic iodide."}, "notes": ["The couplings are from the energies of collinear orders, with the relaxed crystal held. 12 runs were made, in cells of up to 76 atoms. The k-meshes have 12 to 27 points.", "The magnons are from linear spin-wave theory without anisotropy.", "The Curie–Weiss temperature is much rougher than an ordering temperature, and can have the wrong sign where couplings compete.", "A coupling's neighbours are the number of such pairs that an atom of its first site has, on average.", "With the same couplings, quantum spins S would have mean-field and Curie–Weiss temperatures (S + 1)/S times as large as these classical ones.", "With a U the couplings and magnons may still be too strong. Classical spins order too low, which can hide that in the temperature.", "The values leave out spin–orbit coupling.", "The remaining notes are on the crystal's structure and ground state.", "In our tests on oxides of divalent Mn or Ni, the gap in r²SCAN with a U was mostly too narrow, by up to 1.8 eV.", "r²SCAN+U can choose the wrong magnetic order, or give one to a crystal that really has none."], "structure": {"cell": {"a": 9.113, "b": 11.569, "c": 10.98}, "sites": [["Pb", "4c", 0, 0.0015, 0.25], ["Pb", "8f", 0, 0.221, 0.0242], ["Pb", "8g", 0.2261, 0.7178, 0.25], ["Mn", "4c", 0, 0.4182, 0.25], ["Sb", "8e", 0.3251, 0, 0], ["O", "4c", 0, 0.201, 0.25], ["O", "8f", 0, 0.4387, 0.6016], ["O", "16h", 0.1611, 0.3622, 0.1081], ["O", "16h", 0.1844, 0.0774, 0.1074]], "relaxed_in": "r²SCAN+U (U = 1.7 eV on Mn)", "starting_structure": "a measured one from the Crystallography Open Database"}, "values": {"neel_temperature_K": 2.3, "mean_field_temperature_K": 3.5, "curie_weiss_temperature_K": -3.9, "model_keeps_the_order": true, "magnon_bandwidth_meV": 0.38, "fastest_magnon_speed_km_per_s": 0.32, "slowest_magnon_speed_km_per_s": 0.14, "mean_spins_with_what_they_induce_μB": {"Mn": 5.0}, "chief_couplings": [{"pair": "Mn–Mn", "distance_Å": 5.81, "neighbours": 2, "spins": "opposed", "J_meV": -0.26}, {"pair": "Mn–Mn", "distance_Å": 7.36, "neighbours": 4, "spins": "parallel", "J_meV": -0.02}, {"pair": "Mn–Mn", "distance_Å": 8.13, "neighbours": 4, "spins": "opposed", "J_meV": -0.11}]}, "ground_state": {"method": "r²SCAN+U", "program": "dft", "energy_above_hull_meV_per_atom": 0, "magnetic_order": "antiferromagnetic"}, "notes_on_the_results": {"notes": ["They are fitted to E = −Σ J e·e over pairs of unit vectors, so a positive J favours parallel spins. There are 4 couplings, out to 9.1 Å, which take in those of longer bonds. Of the couplings, 1 is too small to tell from none, and taken as none. The fit misses the energies by 0.02 meV per spin, where those energies span 0.97 meV per spin.", "All of one atom's couplings add up to: Mn +0.89 meV. In such a sum each counts as positive where it favours this order. In the model, parallel spins lie 0.95 meV per spin above this order, with the structure held.", "In the model this order is stable against every small turn, so no spiral, canting or other order lies lower."]}, "run_times": {"this_property": ["r²SCAN+U single point, 12 runs (spin-polarised): from 21 s (38 atoms, 3×3×3 k-mesh) to 33 s (76 atoms, 12 k-points) on 16 vCPUs (AMD EPYC), summing to 5.6 min.", "UppASD, classical Heisenberg Monte Carlo temperature scan with the model's ground state and spin waves (2 spins and 10 couplings per cell, supercells of some thousands of spins): 21 s on 16 vCPUs (AMD EPYC).", "Together these used 96 vCPU-minutes."]}}